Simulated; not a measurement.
{"title": "H₂O breaking the last Si–O back bond of (*O)Si(OH)₃, with a second H₂O as the proton's relay, on amorphous SiO₂ with 1.4 free OH per nm² (after 2 H₂O), at site 2", "sort": "cleavage of the last back bond", "process": "chemical etching, by neutral molecules or atoms in a vacuum, with no ions, light or solvent", "equation": "(*O)Si(OH)₃ + H₂O(g) + H₂O(g) → *OH + H₂O(g) + Si(OH)₄(g)", "notation": "A star marks an atom that is bound to the rest of the solid, a dot a dangling bond, and (g) one molecule or atom in the gas.", "surface": "amorphous SiO₂ with 1.4 free OH per nm². The surface had already been through (*O)₃Si(OH) + H₂O(g) → (*O)₂Si(OH)₂ + *OH. Then came (*O)₂Si(OH)₂ + H₂O(g) → (*O)Si(OH)₃ + *OH. Each earlier step gave the lowest such product that a search found, whatever its barrier. The values are those of this slab's site 2 alone, and a glass's other sites can differ widely, even with the same formula.", "molecules": ["H₂O, water"], "series": [{"series": "A molecule breaks one of a surface atom's bonds (the etchant: H₂O; the surface: amorphous SiO₂ with 1.4 free OH per nm²; the site: 2; the bond: to *O (a back bond); the atom's end groups: (OH)₃; the atom's bonds to the solid: 1; the earlier steps: 2 × H₂O)", "what_changes": "the proton's relay", "here": "H₂O"}, {"series": "A molecule breaks one of a surface atom's bonds (the etchant: H₂O; the proton's relay: H₂O; the atom's end groups: (OH)₃; the atom's bonds to the solid: 1; the earlier steps: 2 × H₂O; the kind of bond: one to the solid)", "what_changes": "the surface and its site", "here": "amorphous SiO₂ with 1.4 free OH per nm²; site 2; (*O)Si(OH)₃; bond to *O (a back bond)"}, {"series": "A molecule breaks one of a surface atom's bonds (the etchant: H₂O; the proton's relay: H₂O; the surface: amorphous SiO₂ with 1.4 free OH per nm²; the site: 2; the atom's end groups at first: (OH); the kind of bond: one to the solid; the earlier steps' gas: H₂O)", "what_changes": "the number of earlier steps on that atom", "here": "2, (*O)Si(OH)₃, bond to *O (a back bond)"}], "method": {"slab": "The slab was cut from a glass that the learned potential PET-MAD-S 1.6 quenched from the melt, and that r²SCAN+rVV10 relaxed to zero stress. Its lower part is held, and the cut bonds there are capped with H or OH. That potential chose which silanols to condense, and annealed the top, and r²SCAN+rVV10 then chose among several forms. For this record DFT relaxed all but the 34 held atoms of the slab's 101 (Si₂₉H₁₂O₆₀), in a periodic cell of 12.05 by 12.04 Å at 91° (1.45 nm²) that is 27.5 Å high. The cell's sides and the held atoms' places were set beforehand, with our DFT code, another plane-wave PAW code.", "dft": "Plane-wave PAW DFT in VASP 6.6.1, with a cutoff of 500 eV, the Γ point alone, Gaussian smearing of 0.01 eV and a dipole correction. Each gas is one molecule in a box, at the same cutoff. The PAW datasets are VASP's H_GW, O_GW_new and Si, whose projectors are applied in real space on slabs. Structures were converged on r²SCAN+rVV10's own forces, to 0.03 eV/Å unless a doubt says otherwise, by our optimiser, in which a learned potential only chooses the next point. Each energy is then a single point from a fresh start, with its total moment held at a whole number. Where a closed shell on a slab had orbitals that polarise easily, or a narrow gap, a start with opposed moments was tried too, and a triplet if that won, if the gap was narrow or, in r²SCAN+rVV10, if one atom had filled and empty levels close together. A molecule with a small gap was tried at other total moments. Other methods began from r²SCAN+rVV10's moments, and on a slab kept an open shell's total. The lowest state is given, and that search can miss a lower one. The values in HSE06-D3(BJ), rev-vdW-DF2 and RPBE are such single points on r²SCAN+rVV10's structures, and not those methods' own minima or saddles. RPBE has no dispersion term, so can put a state that dispersion binds, as it does a large adsorbed molecule, far too high. Short launches in RPBE start each run, seed its spins, and print the charges of r²SCAN+rVV10's orbitals, which they then hold still. Their energies and forces, of which VASP can warn, aren't used. HSE06's exact exchange is on VASP's coarser grid (PRECFOCK = Fast), which by an estimate puts about 1% of such cases off by 0.02 to 0.05 eV, or over 10% of a small value.", "search": "Paths were searched with the potential PET-MAD (PET-MAD-S 1.6, learned from r²SCAN without spin), with D3(BJ) added. From 1 choice of reacting atoms it relaxed 179 poses with the bonds half made, tried to climb from 26 of them to saddles, and drove the bonds from 16 other starts, and found 32 paths, repeats included. 6 of the lowest paths were then tried in DFT. The record gives one that runs downhill from the gas if there is one, and otherwise the lowest, preferring those without side reactions. Each saddle has a negative curvature in DFT, and was followed down on both sides. A lower path, or another reaction altogether, may exist. Any barrier between the gas and the path's start wasn't searched for in DFT. Beside those counts, a second search from 40 new starts, with another learned potential, offered DFT two further paths. The lowest product was also sought by a second search, from new starts. Adsorbed forms were then sought again, by 238 relaxations on PET-MAD, this time also keeping those in which a proton passes to a base. DFT relaxed none of the new forms.", "clusters": "A value “on a cluster” is the slab's in HSE06-D3(BJ), plus the named method's less HSE06-D3(BJ)'s on H20O11Si5, which is cut from each structure around the reacting atoms, with H on its 13 cut bonds. A gas is its own cluster. Those runs are PySCF's, all-electron and scalar-relativistic (X2C), with density fitting and no counterpoise correction. The functionals are in x2c-TZVPPall with added diffuse functions, and the VV10 and rVV10 terms are evaluated on densities that were converged without them. Whatever the cluster leaves out, such as most of a molecule's binding by dispersion, stays the hybrid's. As a test of the cut, the change from r²SCAN+rVV10 to HSE06-D3(BJ) in the barrier differs by 0.02 eV between cluster and slab, or 1% of that value. In six steps of deposition, ωB97M-V's values on a cluster lay a mean 0.07 eV (6%) from its values on the whole slab in our DFT code, mostly binding more, and 0.19 eV (25%) for one adsorption.", "zero_point_terms": "They are harmonic, from the vibrations of 15 atoms at and around the reacting bonds, with all the others held. DFT's are from central differences of 0.03 Å, which soften the turning of an X–H, so that a free H₂'s or HF's reads up to about 200i cm⁻¹. "}, "known_errors": ["Where 17 saddles from the same search were set against experiments, mostly for small molecules on silicon and metals, r²SCAN+rVV10's energy from the gas was off by 0.38 eV on average (70% of their mean size), and too low in 16. Against seven measured activation energies of eliminations from silanes, halodisilanes and germanes in the gas, r²SCAN+rVV10 with zero-point terms was off by 0.18 eV on average (8%), and missed our mark on the changes between like reactions (0.28 eV off, or about 100% of their mean size). On those molecules ωB97M-V (7%) and CCSD(T) (5%) met our marks. The highest step of one atom's removal didn't predict the measured activation energies of eight whole etches of Si and SiO₂, and missed our mark. Three of those, all by halogens or their atoms, had a stage for which no path to a stable product was found, and the other five were off by 0.8 eV on average (about 80%). These checks, and any counts of repeated searches, are from calculations in our DFT code, another code. The quickest 26 of 28 steps that were searched afresh in both codes had the same sort of outcome, though in one a search found only a part of the path. Their r²SCAN+rVV10 barriers and other energies differed by a mean 0.018 eV (under 2%), and by at most 0.05 eV but for two reaction energies (0.13 and 0.28 eV), whose searches probably found different products. The other 2 weren't compared.", "In a random 44 steps with a whole barrier, a harder search from another seed moved that by a mean 0.04 eV (3%), and lowered no highest saddle by over 0.05 eV, but in two it found only a barrier 0.3 or 0.5 eV (5 or 48%) higher. Of eight with a partial or stray path, it lowered one by 1.05 eV (75% of those barriers' mean). Of 11 with no barrier, it gave a saddle in one. ", "Energies are electronic ones, extrapolated to no smearing, with no zero-point, thermal or entropy terms and no spin–orbit coupling. They hold for this slab and coverage, and the slab's size wasn't varied for this case.", "A lower adsorbed form may still lie nearby. ", "A surface that earlier steps prepared may not be in its lowest form. "], "doubts": ["This is one patch of 1.5 nm² of one glass, whose sites differ from each other and from other patches'. It has strained small rings, and hollows about 5 Å deep. Its two silanols are a vicinal pair, with no hydrogen bond. One top Si is strongly flattened, and may be unusually reactive.", "Some of these results are doubtful; see the notes after them."], "reacting_bonds": {"mechanism_searched": "The reacting Si atom gains OH, and the O atom from which it parts gains H. The proton goes by way of a second H₂O, which takes it and gives up one of its own.", "site_and_mechanism": "by a relay", "bonds_to_form": ["Si72–O102", "O105–H103", "O70–H106"], "bonds_to_break": ["O102–H103", "O105–H106", "Si72–O70"]}, "outcome": "Two saddles were found on the path. The step's largest rise is from the adsorbed complex to the products apart.", "values": [{"quantity": "barrier", "definition": "The energy of saddle 2 less that of the adsorbed complex. It's the path's largest rise from a minimum to a later saddle. The path itself starts 1.46 eV above the latter, and no barrier between those two was calculated.", "eV": {"r²SCAN+rVV10": 2.29, "HSE06-D3(BJ)": 2.32, "rev-vdW-DF2": 2.1, "RPBE": 2.05, "ωB97M-V on a cluster": 2.33}, "agreement": "The slab's 3 methods with dispersion span 0.22 eV, or 10% of r²SCAN+rVV10's value.", "zero_point_term_to_add_eV": {"r²SCAN+rVV10": -0.06}}, {"quantity": "saddle's energy from the gas", "definition": "The energy of saddle 2 less that of the reactants apart. It's negative where the saddle lies below the gas's level.", "eV": {"r²SCAN+rVV10": -0.14, "HSE06-D3(BJ)": 0.08, "rev-vdW-DF2": -0.08, "RPBE": 0.84, "ωB97M-V on a cluster": 0.1}, "agreement": "The slab's 3 methods with dispersion disagree on the sign, and span 0.22 eV, or 157% of r²SCAN+rVV10's value. RPBE, without dispersion, has the opposite sign to r²SCAN+rVV10. ωB97M-V on a cluster has the opposite sign to r²SCAN+rVV10.", "zero_point_term_to_add_eV": {"r²SCAN+rVV10": 0.18}}, {"quantity": "reverse barrier", "definition": "The energy of saddle 2 less that of the path's end. It's the largest such rise on the way back from the path's end.", "eV": {"r²SCAN+rVV10": 0.72, "HSE06-D3(BJ)": 0.81, "rev-vdW-DF2": 0.7, "RPBE": 1.1, "ωB97M-V on a cluster": 0.8}, "agreement": "The slab's 3 methods with dispersion span 0.11 eV, or 15% of r²SCAN+rVV10's value.", "zero_point_term_to_add_eV": {"r²SCAN+rVV10": 0.0}}, {"quantity": "largest rise", "definition": "Each method's own largest rise from one state to a later one, between the reactants and the products, among the states that it calculated. In r²SCAN+rVV10 it's from the adsorbed complex to the products apart.", "eV": {"r²SCAN+rVV10": 3.3, "HSE06-D3(BJ)": 3.18, "rev-vdW-DF2": 3.03, "RPBE": 2.05, "ωB97M-V on a cluster": 3.15}, "agreement": "The slab's 3 methods with dispersion span 0.27 eV, or 8% of r²SCAN+rVV10's value.", "zero_point_term_to_add_eV": {"r²SCAN+rVV10": -0.23}}, {"quantity": "adsorption energy", "definition": "The energy of the adsorbed complex less that of the reactants apart. It's negative where the gas binds, before it reacts. Only places near the reacting sites were searched.", "eV": {"r²SCAN+rVV10": -2.42, "HSE06-D3(BJ)": -2.25, "rev-vdW-DF2": -2.18, "RPBE": -1.21, "ωB97M-V on a cluster": -2.23}, "agreement": "The slab's 3 methods with dispersion agree on the sign, and span 0.24 eV, or 10% of r²SCAN+rVV10's value. RPBE, without dispersion, has the same sign as r²SCAN+rVV10.", "zero_point_term_to_add_eV": {"r²SCAN+rVV10": 0.24}}, {"quantity": "reaction energy", "definition": "The energy of the products apart less that of the reactants apart. It's negative where the step releases energy. The surface after was relaxed from this path's end, and may not be in its lowest form.", "eV": {"r²SCAN+rVV10": 0.88, "HSE06-D3(BJ)": 0.93, "rev-vdW-DF2": 0.85, "RPBE": 0.34, "ωB97M-V on a cluster": 0.92}, "agreement": "The slab's 3 methods with dispersion agree on the sign, and span 0.08 eV, or 9% of r²SCAN+rVV10's value. RPBE, without dispersion, has the same sign as r²SCAN+rVV10.", "zero_point_term_to_add_eV": {"r²SCAN+rVV10": 0.01}}, {"quantity": "reaction energy to the lowest product found", "definition": "The same equation's energy, to the lowest product of a separate search over sites and conformers, which a learned potential proposed and DFT relaxed. No path to that product was calculated. This case's series take this value. Its route or site: by a relay. In it O70 is bonded to H106 and Si79; H106 is bonded to O70.", "eV": {"r²SCAN+rVV10": 0.76, "HSE06-D3(BJ)": 0.79, "rev-vdW-DF2": 0.72, "RPBE": 0.17}, "agreement": "The slab's 3 methods with dispersion agree on the sign, and span 0.07 eV, or 9% of r²SCAN+rVV10's value. RPBE, without dispersion, has the same sign as r²SCAN+rVV10."}, {"quantity": "reaction energy before anything leaves", "definition": "The energy of the path's end less that of the reactants apart.", "eV": {"r²SCAN+rVV10": -0.86, "HSE06-D3(BJ)": -0.74, "rev-vdW-DF2": -0.78, "RPBE": -0.26, "ωB97M-V on a cluster": -0.7}, "agreement": "The slab's 3 methods with dispersion agree on the sign, and span 0.12 eV, or 14% of r²SCAN+rVV10's value. RPBE, without dispersion, has the same sign as r²SCAN+rVV10.", "zero_point_term_to_add_eV": {"r²SCAN+rVV10": 0.19}}, {"quantity": "desorption energy of what leaves", "definition": "The energy of the products apart less that of the path's end. It includes the surface's relaxation afterwards, and no barrier to it was searched for.", "eV": {"r²SCAN+rVV10": 1.74, "HSE06-D3(BJ)": 1.67, "rev-vdW-DF2": 1.62, "RPBE": 0.61, "ωB97M-V on a cluster": 1.63}, "agreement": "The slab's 3 methods with dispersion agree on the sign, and span 0.12 eV, or 7% of r²SCAN+rVV10's value. RPBE, without dispersion, has the same sign as r²SCAN+rVV10.", "zero_point_term_to_add_eV": {"r²SCAN+rVV10": -0.18}}], "rate_constants": {"about": "log₁₀ of rates in s⁻¹ over one saddle at one site, by harmonic transition-state theory. Each takes its method's energies, and r²SCAN+rVV10's quantum vibrations of the atoms that the zero-point terms cover, with those under 50 cm⁻¹ raised to that. The spread is that of the methods with dispersion. It isn't the whole error, since tunnelling, other paths, anharmonic motion and the other atoms' entropy are left out. None is given where a barrier is too low for the theory, or from a molecule that the method binds by under 3kT. They haven't been checked against measurements, and aren't rates of growth or etching.", "tables": [{"of": "From the adsorbed complex over saddle 2. The molecule can desorb instead, so this doesn't rank gases by how readily they react. The products lie above this saddle, so the whole step can be far slower. ", "rates": [{"celsius": 25, "log10_per_second": {"r²SCAN+rVV10": -24.8, "HSE06-D3(BJ)": -25.4, "rev-vdW-DF2": -21.7, "RPBE": -20.8, "ωB97M-V on a cluster": -25.5}, "spread_in_decades": 3.8}, {"celsius": 250, "log10_per_second": {"r²SCAN+rVV10": -8.5, "HSE06-D3(BJ)": -8.8, "rev-vdW-DF2": -6.7, "RPBE": -6.2, "ωB97M-V on a cluster": -8.9}, "spread_in_decades": 2.2}, {"celsius": 600, "log10_per_second": {"r²SCAN+rVV10": 0.2, "HSE06-D3(BJ)": 0.0, "rev-vdW-DF2": 1.2, "RPBE": 1.5, "ωB97M-V on a cluster": -0.1}, "spread_in_decades": 1.3}]}, {"of": "Backwards from the path's end over saddle 2. The molecule can desorb instead, so this doesn't rank gases by how readily they react.", "rates": [{"celsius": 25, "log10_per_second": {"r²SCAN+rVV10": -0.5, "HSE06-D3(BJ)": -1.9, "rev-vdW-DF2": 0.0, "RPBE": -6.8, "ωB97M-V on a cluster": -1.8}, "spread_in_decades": 1.9}, {"celsius": 250, "log10_per_second": {"r²SCAN+rVV10": 4.5, "HSE06-D3(BJ)": 3.6, "rev-vdW-DF2": 4.7, "RPBE": 0.9, "ωB97M-V on a cluster": 3.7}, "spread_in_decades": 1.1}, {"celsius": 600, "log10_per_second": {"r²SCAN+rVV10": 7.1, "HSE06-D3(BJ)": 6.5, "rev-vdW-DF2": 7.2, "RPBE": 4.9, "ωB97M-V on a cluster": 6.6}, "spread_in_decades": 0.7}]}]}, "states": {"about": "All of these are r²SCAN+rVV10's, unless a key names another method. An atom's number is its place in the cell, and a bonded neighbour is any atom within about 1.3 times the sum of the covalent radii, which at a saddle can be a mere contact. Energies count from the surface before the step, with any arriving gas far away. An imaginary wavenumber is from DFT's curvature along a direction that the optimiser's model gave, so its size is roughly a lower limit. Stiff vibrations are the harmonic ones above 1300 cm⁻¹, of the atoms around the reacting bonds alone. A slab's gap and edges are those of the whole thin slab at its k-points, surface states and underside included, so they aren't the material's own. Where a molecule has no bound empty level, its LUMO is a state of its box. The dipole is the whole cell's, and is positive where its positive end is on top. Bader's charges are from VASP's smooth valence density, in basins that critic2 found, and in tests lay up to 0.23 e from those of our DFT code (about 6% of Si's, and 10% of H's). ", "in_order": [{"state": "the surface before the step", "is": "a minimum", "lengths_Å": {"Si72–O70": 1.64}, "stiff_vibrations_per_cm": [3470, 3734, 3861], "bonded_neighbours_Å": {"O70": "Si79 1.62, Si72 1.64", "Si72": "O99 1.62, O96 1.63, O91 1.63, O70 1.64"}, "bader_charges_e": {"O70": -1.64, "Si72": 3.23}, "gap_eV": {"r²SCAN+rVV10": 5.92, "HSE06-D3(BJ)": 7.07}, "band_edges_from_the_vacuum_eV": {"r²SCAN+rVV10": {"highest_filled": -8.06, "lowest_empty": -2.15}, "HSE06-D3(BJ)": {"highest_filled": -9.01, "lowest_empty": -1.94}}, "dipole_e_Å": -0.55, "angles_deg": {"Si72–O70–Si79": 131}}, {"state": "the first arriving gas", "is": "a molecule of H₂O", "lengths_Å": {"O102–H103": 0.96}, "stiff_vibrations_per_cm": [1629, 3778, 3882], "bonded_neighbours_Å": {"O102": "H103 0.96, H104 0.96", "H103": "O102 0.96"}, "bader_charges_e": {"O102": -1.25, "H103": 0.62}, "homo_lumo_gap_eV": {"r²SCAN+rVV10": 7.19, "HSE06-D3(BJ)": 7.95}}, {"state": "the second arriving gas", "is": "a molecule of H₂O", "lengths_Å": {"O105–H106": 0.96}, "stiff_vibrations_per_cm": [1629, 3778, 3882], "bonded_neighbours_Å": {"O105": "H106 0.96, H107 0.96", "H106": "O105 0.96"}, "bader_charges_e": {"O105": -1.25, "H106": 0.62}, "homo_lumo_gap_eV": {"r²SCAN+rVV10": 7.19, "HSE06-D3(BJ)": 7.95}}, {"state": "the adsorbed complex", "is": "a minimum off the path, the lowest that was found with the gas whole, which may lie at another site", "energy_eV": -2.42, "lengths_Å": {"O105–H103": 1.39, "O102–H103": 1.08, "O105–H106": 0.97, "O102–Si71": 1.77, "H104–Si71": 2.31}, "bonded_neighbours_Å": {"Si71": "O65 1.69, O78 1.74, O90 1.75, O66 1.75, O102 1.77", "O102": "H104 0.97, H103 1.08, Si71 1.77", "H103": "O102 1.08", "H104": "O102 0.97", "O105": "H106 0.97, H107 0.98", "H106": "O105 0.97"}, "bader_charges_e": {"Si71": 3.25, "O102": -1.39, "H103": 0.7, "H104": 0.66, "O105": -1.32, "H106": 0.68, "sum over the atoms from the gas": 0.03}, "gap_eV": {"r²SCAN+rVV10": 5.62, "HSE06-D3(BJ)": 6.67}, "dipole_e_Å": -0.09, "other_bonds_since_the_reactants": "Si71–O102 formed"}, {"state": "the path's start", "is": "a minimum", "energy_eV": -0.96, "lengths_Å": {"Si72–O102": 3.25, "O105–H103": 4.17, "O70–H106": 3.05, "O102–H103": 0.96, "O105–H106": 0.96, "Si72–O70": 1.64}}, {"state": "saddle 1", "is": "a saddle", "energy_eV": -0.22, "lengths_Å": {"Si72–O102": 2.04, "O105–H103": 1.77, "O70–H106": 2.09, "O102–H103": 0.99, "O105–H106": 0.97, "Si72–O70": 1.7}, "angles_deg": {"H103–O102–Si72": 100, "O70–Si72–O102": 81, "O102–H103–O105": 145, "H106–O105–H103": 98, "O105–H106–O70": 118, "Si72–O70–H106": 99}, "bonded_neighbours_Å": {"O70": "Si79 1.61, Si72 1.70", "Si72": "O91 1.65, O99 1.68, O96 1.68, O70 1.70, O102 2.04", "O102": "H104 0.97, H103 0.99, Si72 2.04", "H103": "O102 0.99", "O105": "H106 0.97, H107 0.97", "H106": "O105 0.97"}, "bader_charges_e": {"O70": -1.61, "Si72": 3.22, "O102": -1.32, "H103": 0.68, "O105": -1.34, "H106": 0.64}, "gap_eV": {"r²SCAN+rVV10": 5.48, "HSE06-D3(BJ)": 6.64}, "dipole_e_Å": -0.48}, {"state": "intermediate 1", "is": "a minimum", "energy_eV": -0.4, "lengths_Å": {"Si72–O102": 1.82, "O105–H103": 1.47, "O70–H106": 2.24, "O102–H103": 1.04, "O105–H106": 0.97, "Si72–O70": 1.74}}, {"state": "saddle 2", "is": "a saddle", "energy_eV": -0.14, "lengths_Å": {"Si72–O102": 1.71, "O105–H103": 1.06, "O70–H106": 1.45, "O102–H103": 1.4, "O105–H106": 1.07, "Si72–O70": 1.93}, "angles_deg": {"H103–O102–Si72": 117, "O70–Si72–O102": 86, "O102–H103–O105": 151, "H106–O105–H103": 93, "O105–H106–O70": 153, "Si72–O70–H106": 107}, "imaginary_wavenumber_per_cm": 276, "bonded_neighbours_Å": {"O70": "Si79 1.62, Si72 1.93", "Si72": "O96 1.66, O91 1.67, O99 1.71, O102 1.71, O70 1.93", "O102": "H104 0.96, Si72 1.71", "H103": "O105 1.06", "O105": "H107 0.98, H103 1.06, H106 1.07", "H106": "O105 1.07"}, "bader_charges_e": {"O70": -1.56, "Si72": 3.23, "O102": -1.45, "H103": 0.69, "O105": -1.33, "H106": 0.68}, "gap_eV": {"r²SCAN+rVV10": 4.96, "HSE06-D3(BJ)": 6.14}, "dipole_e_Å": -0.71, "other_bonds_since_the_reactants": "O50–Si71 formed"}, {"state": "the path's end", "is": "a minimum", "energy_eV": -0.86, "lengths_Å": {"Si72–O102": 1.64, "O105–H103": 0.97, "O70–H106": 1.01, "O102–H103": 1.97, "O105–H106": 1.59, "Si72–O70": 3.48}, "stiff_vibrations_per_cm": [1610, 2948, 3308, 3583, 3665, 3728, 3832, 3839], "bonded_neighbours_Å": {"O70": "H106 1.01, Si79 1.62", "Si72": "O99 1.62, O96 1.62, O102 1.64, O91 1.65", "O102": "H104 0.96, Si72 1.64", "H103": "O105 0.97", "O105": "H103 0.97, H107 0.97", "H106": "O70 1.01"}, "bader_charges_e": {"O70": -1.52, "Si72": 3.22, "O102": -1.45, "H103": 0.68, "O105": -1.34, "H106": 0.7}, "gap_eV": {"r²SCAN+rVV10": 5.86, "HSE06-D3(BJ)": 7.0}, "dipole_e_Å": -0.16}, {"state": "the surface after the step", "is": "a minimum", "lengths_Å": {"O70–H106": 0.96}, "stiff_vibrations_per_cm": [3800], "bonded_neighbours_Å": {"O70": "H106 0.96, Si79 1.62", "H106": "O70 0.96"}, "bader_charges_e": {"O70": -1.49, "H106": 0.69}, "gap_eV": {"r²SCAN+rVV10": 6.01, "HSE06-D3(BJ)": 7.13}, "band_edges_from_the_vacuum_eV": {"r²SCAN+rVV10": {"highest_filled": -8.02, "lowest_empty": -2.01}, "HSE06-D3(BJ)": {"highest_filled": -8.96, "lowest_empty": -1.84}}, "dipole_e_Å": -0.39}, {"state": "the first leaving gas", "is": "a molecule of H₂O", "lengths_Å": {"O105–H103": 0.96}, "stiff_vibrations_per_cm": [1635, 3782, 3886], "bonded_neighbours_Å": {"H103": "O105 0.96", "O105": "H107 0.96, H103 0.96"}, "bader_charges_e": {"H103": 0.62, "O105": -1.25}, "homo_lumo_gap_eV": {"r²SCAN+rVV10": 7.19, "HSE06-D3(BJ)": 7.95}}, {"state": "the second leaving gas", "is": "a molecule of SiH₄O₄", "lengths_Å": {"Si72–O102": 1.63}, "stiff_vibrations_per_cm": [3854, 3856, 3859, 3863], "bonded_neighbours_Å": {"Si72": "O91 1.63, O96 1.63, O99 1.63, O102 1.63", "O102": "H104 0.96, Si72 1.63"}, "bader_charges_e": {"Si72": 3.23, "O102": -1.46}, "homo_lumo_gap_eV": {"r²SCAN+rVV10": 7.22, "HSE06-D3(BJ)": 7.94}}]}, "structures": {"about": "Positions in Å of the reacting groups and the atoms that hold them, with the vacuum along +z. The minima and saddles are r²SCAN+rVV10's. The slab is periodic in its plane, so two bonded atoms may be printed a cell apart.", "the path's start": "O70 10.00 6.57 15.38; Si72 8.90 6.13 16.51; Si79 11.58 6.42 15.13; O91 9.32 4.75 17.25; H92 8.77 3.98 17.10; O96 7.49 5.91 15.70; H98 7.57 5.99 14.72; O99 8.82 7.26 17.66; H101 8.82 8.18 17.32; O102 11.62 6.51 18.24; H103 12.07 7.36 18.21; H104 10.70 6.72 18.46; O105 9.09 9.66 16.43; H106 9.90 9.57 15.91; H107 8.44 9.98 15.78", "saddle 1": "O70 9.95 6.66 15.38; Si72 8.92 6.27 16.67; Si79 11.53 6.45 15.13; O91 9.77 5.02 17.33; H92 9.34 4.59 18.07; O96 7.68 5.74 15.68; H98 7.85 5.78 14.72; O99 7.87 6.75 17.88; H101 6.95 6.60 17.64; O102 9.98 7.79 17.55; H103 9.74 8.53 16.94; H104 9.47 7.96 18.35; O105 8.71 9.03 15.58; H106 9.15 8.53 14.89; H107 8.37 9.84 15.16", "saddle 2": "O70 9.90 6.80 15.46; Si72 8.72 6.17 16.85; Si79 11.45 6.49 15.10; O91 9.95 5.15 17.33; H92 9.66 4.68 18.12; O96 7.64 5.76 15.67; H98 7.91 5.88 14.74; O99 7.69 5.75 18.14; H101 6.98 5.13 17.94; O102 8.74 7.79 17.41; H103 8.89 8.80 16.45; H104 8.11 7.85 18.14; O105 9.26 9.16 15.52; H106 9.55 8.18 15.21; H107 8.63 9.66 14.97", "the path's end": "O70 9.79 7.31 14.90; Si72 8.06 6.03 17.64; Si79 11.28 6.69 14.95; O91 9.60 5.61 18.07; H92 9.67 4.85 18.65; O96 7.82 5.88 16.04; H98 8.44 6.32 15.42; O99 7.01 5.08 18.41; H101 6.67 4.32 17.92; O102 7.88 7.61 18.02; H103 8.25 8.98 16.66; H104 8.31 7.91 18.83; O105 8.86 9.41 16.05; H106 9.54 8.20 15.28; H107 8.34 9.99 15.46"}, "notes_on_the_results": {"doubts": ["The path's start lies 1.46 eV above the adsorbed complex. No path up to it was converged, so a higher saddle may lie there.", "In the adsorbed complex a molecule is bonded to Si71, away from the reacting bond. The gas binds there by 2.42 eV in r²SCAN+rVV10, so much of a barrier that counts from there may be its release."]}, "run_times": ["search for the lowest product with the learned potential PET-MAD and D3(BJ), 4 runs (98 to 107 atoms): 332 to 823 s each on 16 vCPUs (AMD EPYC).", "relaxations with the learned potential PET-MAD and D3(BJ) (101 atoms): 857 s on 8 vCPUs (AMD EPYC).", "search for the step's paths with the learned potential PET-MAD and D3(BJ) (107 atoms): 5,006 s on 16 vCPUs (AMD EPYC).", "starts for a second search with the learned potential PET-MAD and D3(BJ) (107 atoms): 512 s on 8 vCPUs (AMD EPYC).", "searches for saddles and their ends with a learned potential, and not DFT (107 atoms): 205 s on one shared H100.", "single points on a second search's paths with the learned potential PET-MAD and D3(BJ) (107 atoms): 296 s on 4 vCPUs (AMD EPYC).", "first guesses at the step's saddles with the learned potential PET-MAD and D3(BJ) (104 atoms): 297 s on 16 vCPUs (Intel Xeon).", "relaxations with a learned potential, and not DFT (95 atoms): 26 s on one shared H100.", "checks of the proposed structures with the learned potential PET-MAD and D3(BJ) (104 atoms): 90 s on 8 vCPUs (AMD EPYC).", "search for adsorbed complexes with the learned potential PET-MAD and D3(BJ), 2 runs (107 atoms): 795 to 1,154 s each on 16 vCPUs (AMD EPYC, Intel Xeon).", "single points of a molecule or a capped cluster in HSE06-D3(BJ), ωB97M-V, r²SCAN+rVV10, in a triple-zeta basis, in PySCF, 5 runs (30 to 36 atoms): 304 to 629 s each on 16 vCPUs (AMD EPYC, Intel Xeon).", "single points of a molecule or a capped cluster in HSE06-D3(BJ), ωB97M-V, r²SCAN+rVV10, in a triple-zeta basis, in PySCF, 4 runs (3 to 24 atoms): 7 to 181 s each on 8 vCPUs (AMD EPYC)."]}